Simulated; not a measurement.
{"property": "capture of carriers at a defect's level", "host": "zinc-blende CdTe", "formula": "CdTe", "space_group": "F-43m", "defect": "As on a site of Te", "symbol": "As_Te", "level": "(0/-1)", "series": ["Capture at the levels of As_Te in zinc-blende CdTe", "Capture at the (0/-1) level of As_Te in zinc-blende CdTe, alone and with a neighbouring defect", "Capture at the (0/-1) level of defects on a site of Te in zinc-blende CdTe", "Capture at the (0/-1) level of As on an anion's site, in several hosts"], "method": "Every value is calculated by DFT, and not measured, in our plane-wave PAW DFT code. Each is under its method's name: the screened hybrid HSE06; DD-r²SCAN, which is r²SCAN with a share of 1/ε∞ = 0.133 of unscreened exact exchange; the middle-range hybrid HISS; or plain r²SCAN, whose gap is too narrow. The cell has 216 sites, on r²SCAN's lattice, with one mean-value k-point and smooth cutoffs centred on 330 eV (HSE06 and HISS) and 540 eV (DD-r²SCAN and r²SCAN). The defect's runs and the band edges take large frozen cores for Cd and Te. Each charge's start came from a search of many sites, shapes and spins in r²SCAN and HSE06, on an earlier build. HSE06 relaxed those starts. To find two states that a downhill path joins, one charge's structure is then given the other charge and relaxed. Each method relaxed both states at those spins, and followed each along the line through the minima, with closed shells kept unpolarised. Lower electronic states were searched for at both minima's structures, and not at the other points. The points take a looser SCF tolerance than the default, which moved a test's energy by under 0.2 meV. Where the carrier leaves its orbital on the defect, the difference of the two curves is extended as a straight line. Levels have Kumagai and Oba's correction (Phys. Rev. B 89, 195205), and count from that method's own band edges. The ions beyond the cell are added, as a second vibration that a point charge displaces, to the relaxation energies, Huang–Rhys factors, light, barriers and cross-sections. Cross-sections follow Alkauskas, Yan and Van de Walle (Phys. Rev. B 90, 075202), on each method's anharmonic curves. All take HSE06's electron–phonon coupling with the bands within 26 meV of the edge, uncorrected for the cell's charge, and a point charge's Sommerfeld factor at HSE06's harmonic mean mass. That analysis is by our own code. There is no spin–orbit coupling, dispersion term, vibrational entropy or narrowing of the gap by vibrations.", "lab_check": {"result": "This kind missed most of the marks that were set before it was compared with measurements. Only its levels passed. The figures are HSE06's, mostly for Si, Ge and GaN, and no gate oxide or silicon nitride was checked.", "levels": "Passed in HSE06 and DD-r²SCAN, and missed in the other two. 55 of 57 were found, and missed by 0.13 eV on average (10% of the gap), and by up to 0.67. DD-r²SCAN's missed by 0.13, HISS's by 0.18 and r²SCAN's by 0.28. Differences within a host missed by 0.14 eV, which is 90% of their mean size, though those over 0.2 eV had the right sign in 93% of pairs. The only three in oxides (Ga₂O₃ and ZnO) were all about 0.4 eV too shallow (34 to 71% of their depth). HSE06's gaps of GaN and AlN are 8% too narrow, and the other hybrids' 5 to 16% too wide. Oxides' gaps may be further off.", "relaxation_energies": "Missed. 20 were too large by 0.17 eV on average (53% of the measured mean), as an offset and not a factor, and the other hybrids' were larger still. In GaN about 0.07 eV of that comes from how the measured ones are defined. Changes within a host were good to 28%, and those over 0.1 eV had the right sign in 96% of pairs. Ten phonon energies were 37% too low, largely as they leave out the ions beyond the cell.", "light": "Missed. All 16 energies were too low, by 0.45 eV on average (17%; DD-r²SCAN's missed by 12% and HISS's by 11%) and by up to 1.3 in ZnO, though changes over 0.2 eV within a host all had the right sign. Ten widths in GaN were within 11% on average, but their order was unreliable.", "cross_sections": "Missed badly. 30 of 44 got a value. The 16 that release under three times their relaxation energy were off by a median factor of 10, and by up to 10⁵. The other 14 were off by a median factor of about 6,000, and by up to 10¹⁰ or more, nearly all too low, as were all 7 at attractive centres.", "barriers": "Missed. The cross-sections' own had a value for only 11, which missed by 0.02 eV on average, or as much as their size. Of the 16 classical barriers on the curves, 8 were under 0.1 eV, and the rest were 0.12 to 2.3 eV. So a high barrier or a small cross-section here doesn't show that the real capture is slow."}, "known_error": "A random sample, of 69 levels of 25 defects, was repeated in HSE06 in a cell about twice as large, at one k-point. In gaps over 2 eV the levels moved by 0.3% of the gap on average, the relaxation energies by 1.5% of their mean and the barriers by 5% of theirs. In narrower gaps those were 1.3%, 7% and 27%, the last mostly in a few cases. Cross-sections typically moved under twofold, but at worst by over 10⁵ (in Ge). By the later, fuller set of those repeats, about one in nine distances between the minima, and one in seven Huang–Rhys factors, moved by 10% or more. Searching 26 crossings in all coordinates changed their barriers by about 20% of their mean, and lowered 5 by over 0.1 eV. In a small cell, VASP's HSE06 repeated 172 sums of the two relaxation energies to 0.3% of their mean in the wider gaps, and to 0.5% in the narrower. In one more it ended in another electronic state, and was 55% higher. A barrier that rests on an extended curve is rough. Searching 61 defects again, with three times the random moves, found a lower state at 7 of their 183 stable charges (4%).", "definitions": "Q is the mass-weighted distance along the straight line from the higher charge's minimum (x = 0) to the lower's (x = 1). A charge's relaxation energy is its energy at the other's structure above its own minimum. Its phonon energy is from the cell's curvature along Q about that minimum, and its Huang–Rhys factor counts the phonons in its relaxation. A barrier on the curves is the least classical energy at which the two states meet, with the carrier at its band's edge. Tunnelling or a crossing off the line can make a real activation energy far lower, and a repulsive centre's field adds to it. Marcus's is (released − λ)²/4λ, for the mean relaxation energy λ, where the two are within twofold. A capture is inverted if it releases more than the final charge's relaxation energy. Light's energies are vertical ones, between the level and that band's edge. They're given where they lie in the gap and both charges keep the carrier on the defect, and don't show that it glows. A width is at half height, for a Gaussian. It takes one vibration along the line for all those in the cell, and so is narrower than they would give wherever soft and stiff ones both take part. A cross-section is for direct capture by many phonons alone, into one final structure, and is the coefficient over √(3kT/m), with the density-of-states mass. It leaves out capture through excited or hydrogen-like states, other vibrations, Auger capture and light, so a real one can be far larger. The carrier is taken to be in its band, though many oxides trap holes by themselves. A host's atom between the sites, with an empty site beside it, has sometimes just swung aside by about 1 Å, with its bonds whole. A small v is a vacancy.", "notes_with_values_in_HSE06_unless_they_name_another_method": ["Some of these results are doubtful; see the notes after them."], "band_gap_eV": {"HSE06": 1.51, "DD-r²SCAN": 1.8, "HISS": 1.85, "r²SCAN": 1.17}, "level_above_valence_band_eV": {"HSE06": 0.15, "DD-r²SCAN": 0.25, "HISS": 0.26}, "distance_between_the_minima_u½Å": {"HSE06": 3.34, "DD-r²SCAN": 3.61, "HISS": 4.69}, "longest_move_of_an_atom_Å": {"HSE06": 0.12, "DD-r²SCAN": 0.13, "HISS": 0.29}, "part_of_each_relaxation_energy_from_ions_beyond_the_cell_eV": 0.04, "states": [{"charge": 0, "net_spin_μB": 1, "structure_in_HSE06": "One As lies on a 4-fold site of Te, with 4 Cd at 2.61 to 2.74 Å.", "relaxation_is_a_rough_one_from_an_extended_curve_in": "HSE06, DD-r²SCAN and HISS", "relaxation_energy_eV": {"HSE06": 0.11, "DD-r²SCAN": 0.12, "HISS": 0.29}, "phonon_energy_meV": {"HSE06": 6, "DD-r²SCAN": 6, "HISS": 8}, "Huang_Rhys_factor": {"HSE06": 13.0, "DD-r²SCAN": 14.0, "HISS": 32.0}}, {"charge": -1, "net_spin_μB": 0, "structure_in_HSE06": "One As lies on a 4-fold site of Te, with 4 Cd at 2.59 Å.", "relaxation_energy_eV": {"HSE06": 0.2, "DD-r²SCAN": 0.21, "HISS": 0.54}, "phonon_energy_meV": {"HSE06": 11, "DD-r²SCAN": 11, "HISS": 16}, "Huang_Rhys_factor": {"HSE06": 16.0, "DD-r²SCAN": 18.0, "HISS": 32.0}}], "electron_capture": {"reaction": "As_Te(0) + e⁻ → As_Te(-1)", "centre": "neutral", "energy_released_eV": {"HSE06": 1.36, "DD-r²SCAN": 1.55, "HISS": 1.59}, "barrier_rests_on_an_extended_curve_in": "DD-r²SCAN", "barrier_on_the_curves_eV": {"HSE06": 0.65, "DD-r²SCAN": 0.83, "HISS": 0.29}, "Marcus's_barrier_eV": {"HSE06": 2.38, "DD-r²SCAN": "over 2.5", "HISS": 0.83}, "emitted_light_eV": {"HSE06": 1.16, "DD-r²SCAN": 1.33, "HISS": 1.05}, "its_width_at_0_K_eV": {"HSE06": 0.14, "DD-r²SCAN": 0.14, "HISS": 0.22}, "doubts_on_the_cross_section": "In HSE06 the capture releases over three times its relaxation energy, where one vibration gives far too little, and other routes usually take over. The coupling along the line is very weak, as it is where symmetry forbids it, so other vibrations, or a band just past the edge, may carry the capture.", "direct_multiphonon_cross_section_at_300_K_cm²": {"HSE06": "under 1e-24", "DD-r²SCAN": "under 1e-24", "HISS": 3.5e-24}, "in_HSE06": {"coupling_eV_per_u½Å": 0.0, "coupling_taken_at": "As_Te(0)", "Sommerfeld_factor_at_300_K": 1.0}}, "hole_capture": {"reaction": "As_Te(-1) + h⁺ → As_Te(0)", "centre": "attractive", "energy_released_eV": {"HSE06": 0.15, "DD-r²SCAN": 0.25, "HISS": 0.26}, "barrier_rests_on_an_extended_curve_in": "HSE06, DD-r²SCAN and HISS", "barrier_on_the_curves_eV": {"HSE06": 0.0, "DD-r²SCAN": 0.04, "HISS": 0.0}, "Marcus's_barrier_eV": {"HSE06": 0.0, "DD-r²SCAN": 0.01, "HISS": 0.01}, "absorbed_light_that_frees_the_carrier_eV": {"HSE06": 0.35, "DD-r²SCAN": 0.47, "HISS": 0.8}, "doubts_on_the_cross_section": "A value over 5.4e-14 cm² passes what s-wave scattering allows at 300 K, so it only shows that the capture is very fast.", "direct_multiphonon_cross_section_at_300_K_cm²": {"HSE06": 1.7e-12, "DD-r²SCAN": 6.6e-13, "HISS": 1.8e-12}, "its_range_among_the_hybrids_in_decades": 0.4, "in_HSE06": {"coupling_eV_per_u½Å": 0.026, "coupling_taken_at": "As_Te(0)", "Sommerfeld_factor_at_300_K": 7.1, "coefficient_at_300_K_cm³_per_s": 2.3e-05, "cross_section_cm²": {"150 K": 3.9e-12, "450 K": 1e-12}, "its_activation_energy_near_300_K_eV": -0.03}}, "agreement_between_methods": {"the_level_lies": {"in the gap's lower half": "HSE06, DD-r²SCAN and HISS"}, "the_lower_barrier_on_the_curves_is": {"the hole's": "HSE06, DD-r²SCAN and HISS"}, "the_electron's_capture_is": {"inverted": "HSE06, DD-r²SCAN and HISS"}, "the_hole's_capture_is": {"inverted": "HSE06 and DD-r²SCAN", "not inverted": "HISS"}, "range_of_λ_among_the_hybrids_as_percent_of_its_mean": 107}, "atoms_in_HSE06": {"orbital_that_takes_the_carrier": "By Löwdin's projections at x = 0.5 and one k-point, which can make like atoms differ, it has 24% on As1 (mostly p) and 5% on Te1 (mostly p), and 19% on the half of the atoms that is furthest from the defect.", "bonds_and_near_distances_that_change_most_Å_from_0_to_-1": ["Cd4–As1 2.745 → 2.586", "Te7–Cd4 2.833 → 2.892", "Cd3–As1 2.631 → 2.586", "Cd2–As1 2.629 → 2.586", "Cd3–Te6 2.851 → 2.893", "Te5–Cd2 2.852 → 2.894"], "columns": "atom | place at x = 0, in Å from the defect's middle | move to x = 1, in Å | moments at x = 0 and 1, in μB | Bader charges likewise", "nearest_atoms": ["As1 | 0.00 0.00 0.00 | 0.02 0.04 -0.04 | 0.34 0.00 | -0.64 -0.74", "Cd1 | 1.54 -1.49 1.49 | -0.03 0.04 -0.04 | 0.01 0.00 | 0.60 0.60", "Cd2 | -1.45 1.63 1.47 | -0.03 -0.10 -0.02 | 0.02 0.00 | 0.60 0.60", "Cd3 | -1.45 -1.47 -1.64 | -0.03 0.01 0.10 | 0.02 0.00 | 0.60 0.60", "Cd4 | 1.52 1.61 -1.62 | -0.01 -0.08 0.09 | 0.07 0.00 | 0.60 0.60", "Te1 | -3.19 -3.18 -0.07 | -0.04 -0.03 0.01 | 0.06 0.00 | -0.61 -0.63", "Te2 | -3.19 0.07 3.18 | -0.04 -0.01 0.03 | 0.05 0.00 | -0.61 -0.63", "Te3 | 3.23 3.26 -0.03 | 0.04 0.03 -0.03 | 0.05 0.00 | -0.61 -0.63", "Te4 | 3.24 0.02 -3.27 | 0.04 0.04 -0.03 | 0.05 0.00 | -0.61 -0.63", "Te5 | 0.01 3.31 3.25 | -0.02 -0.02 -0.03 | 0.00 0.00 | -0.62 -0.63", "Te6 | 0.01 -3.25 -3.32 | -0.02 0.03 0.02 | 0.00 0.00 | -0.62 -0.63", "Te7 | -0.01 3.30 -3.30 | 0.05 -0.01 0.01 | 0.02 0.00 | -0.62 -0.63"]}, "curves_in_HSE06": {"columns": "x | Q in u½Å | the cell's energy in eV above its own minimum, of As_Te(0) | of As_Te(-1). Brackets mark a point that the curve leaves out, as one charge's electrons are changing their state there or before it, and a dash one that wasn't obtained.", "points": ["-5.69 | -19.03 | 2.584 | (4.765)", "-4.18 | -13.99 | 1.392 | (3.144)", "-2.81 | -9.39 | 0.609 | 1.849", "-1.79 | -5.99 | 0.233 | 1.061", "0.00 | 0.00 | 0.000 | 0.155", "0.25 | 0.84 | 0.003 | 0.089", "0.50 | 1.67 | 0.011 | 0.041", "0.75 | 2.51 | (0.023) | 0.010", "1.00 | 3.34 | (0.041) | 0.000", "1.93 | 6.46 | (0.227) | 0.157", "2.79 | 9.32 | – | 0.633", "3.58 | 11.97 | – | 1.437", "4.35 | 14.53 | – | 2.645"]}, "host_crystal": {"primitive_cell_Å": ["3.2787 -3.2787 0.0000", "-3.2787 0.0000 -3.2787", "3.2787 3.2787 0.0000"], "supercell_matrix": [[-3, -6, -3], [-3, 0, 3], [-3, 0, -3]], "nearest_image_Å": 19.7, "means_over_directions_in_r²SCAN": {"optical_permittivity": 7.52, "static_permittivity": 10.7, "mean_longitudinal_optical_phonon_meV": 20}, "masses_of_one_band_and_valley_in_HSE06": {"electron": {"density_of_states": 0.097, "harmonic_mean": 0.097}, "hole": {"density_of_states": 0.79, "harmonic_mean": 0.22}}}, "notes_on_the_results": {"notes_with_values_in_HSE06_unless_they_name_another_method": ["As_Te(0) is never the lowest charge (a negative U), by at least 0.04 eV: +1 and -1 are equal at 0.19 eV from the valence band's edge.", "In r²SCAN a carrier spread over the cell on relaxing, so there are no values."]}, "run_times": ["HSE06 relaxation and search for lower electronic states in our DFT code, 3 runs (216 atoms): 38 to 69 s each on one H100.", "HSE06 in our DFT code: both charges' relaxations, the points of both curves, and the searches for lower electronic states (216 atoms): 423 s on one H100.", "HSE06 relaxation of the perfect supercell, and band edges in the primitive cell, in our DFT code (216 atoms): 21 s on one H100.", "HSE06 electron–phonon couplings with the band edges in our DFT code (216 atoms): 256 s on one H100.", "DD-r²SCAN in our DFT code: both charges' relaxations, the points of both curves, and the searches for lower electronic states (216 atoms): 1,207 s on one H100.", "DD-r²SCAN relaxation of the perfect supercell, and band edges in the primitive cell, in our DFT code (216 atoms): 25 s on one H100.", "HISS in our DFT code: both charges' relaxations, the points of both curves, and the searches for lower electronic states (216 atoms): 503 s on one H100.", "HISS relaxation of the perfect supercell, and band edges in the primitive cell, in our DFT code (216 atoms): 27 s on one H100.", "r²SCAN in our DFT code: both charges' relaxations, the points of both curves, and the searches for lower electronic states (216 atoms): 2,962 s on 32 vCPUs (AMD EPYC).", "r²SCAN relaxation of the perfect supercell, and band edges in the primitive cell, in our DFT code (216 atoms): 107 s on 32 vCPUs (Intel Xeon)."]}